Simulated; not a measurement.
{"material": "amorphous Zr₀.₈Hf₀.₂O₁.₂₂N₀.₅₂ on Ge", "family": "amorphous insulators on silicon, germanium and other cubic channels", "design": {"channel": "Ge", "host": "Zr", "guest": "Hf", "share": 0.2, "nitrogen": 0.3}, "what": "one cell of amorphous Zr₀.₈Hf₀.₂O₁.₂₂N₀.₅₂", "formula": "Hf7Zr28N18O43", "method": "Quenched from the melt with the learned potential PET-MAD, which also gave the vibrations, and relaxed with its cell in r²SCAN (our DFT code). The gap with vibrations is from one snapshot, so its difference from the gap at rest is noisy. A gap is at Γ. It passes over one filled level for every 20 anions, and up to as many empty ones that are spread over fewer than ten atoms. The optical permittivity is from r²SCAN in VASP.", "check_against_measurements": {"summary": "This method failed its check, against internal photoemission from one group on 12 channels and photoemission from seven groups on silicon. Between channels, a change in the insulator's conduction edge over the channel's valence edge was 0.68 eV off (root mean square), where 0.5 was allowed and predicting no change gives 0.70. A change of insulator was 0.69 eV off for electrons, against 0.64, and 0.87 for holes, against 0.92. Without silica, both were about twice as far off as predicting no change. Against internal photoemission, the conduction edges of insulators other than silica lay 0.5 eV too low on silicon, on average, and 0.5 eV too high on germanium. Barriers for holes were 0.7 eV too high on average, and Al₂O₃'s and HfO₂'s on silicon 0.9 to 2.3 eV too high. Nine of the alloy channels weren't compared, SiGe among them. The channel's gap, which the barrier for electrons subtracts, is unchecked, as are the density, the permittivity and the bonds.", "properties": {}}, "caveats": ["By our own rule, a cell is partly crystallised if its cations' strongest Bragg peak is over half a perfect crystal's. Glassy ones have 0.15 to 0.4 of it, and some lie between.", "The hybrid's gaps of these glasses can miss those of real films by about 2 eV either way. Silica's is 9.9 eV against a measured 8.9 (Afanas'ev and Stesmans, 2000)."], "quench_ps": 13.8, "partly_crystallised": false, "density_g_cm3": 6.146, "optical_permittivity_zz": 5.369, "gap_ev": {"r2scan": 3.148, "hse06": 3.988, "dielectric_dependent_pbe0": 4.229, "dielectric_dependent_pbe0_with_vibrations": 3.997}, "cations": {"Hf": {"anions_around": 6.143, "median_bond_angstrom": 2.113}, "Zr": {"anions_around": 6.179, "median_bond_angstrom": 2.149}}, "largest_force_left_ev_angstrom": 0.054, "structure_from_learned_potential": {"lattice_angstrom": [[10.872, 0.0, 0.0], [0.0, 10.872, 0.0], [0.0, 0.0, 10.872]], "sites_fractional": [["Zr", 0.4981, 0.9414, 0.0979], ["O", 0.15, 0.2509, 0.5656], ["Zr", 0.7535, 0.0955, 0.1441], ["O", 0.6652, 0.8816, 0.7624], ["O", 0.3613, 0.0707, 0.1841], ["O", 0.2673, 0.4615, 0.5148], ["Zr", 0.4814, 0.2009, 0.2422], ["Hf", 0.6687, 0.6024, 0.4681], ["Zr", 0.5393, 0.8617, 0.6173], ["Zr", 0.9674, 0.358, 0.2522], ["Zr", 0.0161, 0.0076, 0.8935], ["Zr", 0.7465, 0.2682, 0.5067], ["Zr", 0.1395, 0.6373, 0.7885], ["O", 0.7818, 0.6412, 0.6173], ["O", 0.5064, 0.9785, 0.4658], ["O", 0.2529, 0.4407, 0.2549], ["Zr", 0.5927, 0.0633, 0.8263], ["O", 0.0136, 0.7291, 0.6838], ["Hf", 0.8561, 0.5074, 0.7369], ["O", 0.756, 0.728, 0.3511], ["O", 0.0419, 0.4652, 0.7279], ["N", 0.6723, 0.992, 0.9983], ["O", 0.9369, 0.9377, 0.5886], ["O", 0.2697, 0.7569, 0.867], ["Zr", 0.9952, 0.2978, 0.9262], ["N", 0.7529, 0.3751, 0.659], ["Zr", 0.2888, 0.9423, 0.8451], ["O", 0.0636, 0.9376, 0.2355], ["O", 0.5227, 0.7241, 0.4867], ["Zr", 0.0436, 0.1057, 0.6198], ["O", 0.9049, 0.166, 0.5035], ["N", 0.8314, 0.7461, 0.0923], ["O", 0.0956, 0.8848, 0.006], ["N", 0.1387, 0.9657, 0.7313], ["O", 0.9261, 0.1431, 0.0157], ["Zr", 0.3572, 0.2207, 0.9061], ["O", 0.5412, 0.7636, 0.9791], ["O", 0.8336, 0.4648, 0.1656], ["N", 0.5453, 0.5381, 0.3272], ["O", 0.5978, 0.5155, 0.0934], ["Zr", 0.9815, 0.0748, 0.3415], ["O", 0.8171, 0.6547, 0.8582], ["O", 0.0232, 0.7448, 0.418], ["N", 0.5906, 0.0492, 0.2317], ["Hf", 0.2219, 0.3806, 0.6896], ["N", 0.5744, 0.2467, 0.8777], ["N", 0.8474, 0.4133, 0.9139], ["Hf", 0.1954, 0.019, 0.1255], ["O", 0.7743, 0.4447, 0.4132], ["O", 0.4394, 0.0457, 0.9382], ["Zr", 0.1923, 0.7223, 0.0735], ["N", 0.4294, 0.9943, 0.7117], ["O", 0.5668, 0.4962, 0.8461], ["N", 0.3038, 0.5434, 0.7441], ["O", 0.3799, 0.3037, 0.0744], ["N", 0.6068, 0.1752, 0.6213], ["N", 0.2034, 0.0963, 0.9515], ["Zr", 0.2118, 0.312, 0.3912], ["N", 0.3742, 0.2683, 0.7116], ["O", 0.6077, 0.2732, 0.3683], ["O", 0.0505, 0.3832, 0.0861], ["N", 0.0496, 0.649, 0.193], ["Zr", 0.7318, 0.8067, 0.9502], ["N", 0.1011, 0.2055, 0.2732], ["Zr", 0.2395, 0.4335, 0.0699], ["Zr", 0.6699, 0.4205, 0.2567], ["Zr", 0.9147, 0.7904, 0.2581], ["N", 0.3423, 0.5867, 0.0398], ["Hf", 0.1037, 0.8422, 0.5555], ["Zr", 0.6623, 0.3882, 0.9727], ["N", 0.0913, 0.5977, 0.9581], ["Zr", 0.5612, 0.3526, 0.7076], ["O", 0.5431, 0.8074, 0.2267], ["Zr", 0.4388, 0.6331, 0.8767], ["Hf", 0.8323, 0.8175, 0.6748], ["O", 0.2915, 0.6913, 0.2529], ["O", 0.0546, 0.4452, 0.3865], ["Zr", 0.3863, 0.6026, 0.5739], ["N", 0.8208, 0.9678, 0.2775], ["O", 0.8781, 0.8978, 0.8449], ["O", 0.1209, 0.0107, 0.4694], ["O", 0.3147, 0.878, 0.0727], ["O", 0.4608, 0.7211, 0.7123], ["O", 0.6423, 0.2701, 0.1275], ["Zr", 0.1511, 0.6137, 0.3505], ["O", 0.2409, 0.7186, 0.5213], ["O", 0.3701, 0.2133, 0.4007], ["O", 0.992, 0.1748, 0.784], ["Zr", 0.4719, 0.6364, 0.191], ["Zr", 0.4377, 0.1259, 0.5682], ["Hf", 0.6523, 0.899, 0.3561], ["O", 0.5396, 0.4948, 0.5798], ["O", 0.847, 0.2194, 0.2738], ["O", 0.1986, 0.3423, 0.8902], ["O", 0.7115, 0.8764, 0.5362], ["Zr", 0.9174, 0.5861, 0.0392]]}, "structure_after_r2scan": {"lattice_angstrom": [[10.716, 0.116, 0.147], [0.116, 10.899, 0.221], [0.147, 0.221, 10.981]], "sites_fractional": [["Zr", 0.4981, 0.9417, 0.0975], ["O", 0.1564, 0.2526, 0.5752], ["Zr", 0.7548, 0.0922, 0.1456], ["O", 0.6656, 0.8829, 0.7619], ["O", 0.3574, 0.0709, 0.1766], ["O", 0.2679, 0.4689, 0.514], ["Zr", 0.4771, 0.1929, 0.2446], ["Hf", 0.6777, 0.5955, 0.4698], ["Zr", 0.5431, 0.8654, 0.6188], ["Zr", 0.9572, 0.362, 0.2621], ["Zr", 0.0103, 0.0036, 0.8951], ["Zr", 0.7462, 0.2669, 0.5088], ["Zr", 0.1406, 0.6437, 0.7894], ["O", 0.7835, 0.6451, 0.6175], ["O", 0.5089, 0.9858, 0.4693], ["O", 0.2543, 0.4389, 0.254], ["Zr", 0.5978, 0.066, 0.8253], ["O", 0.0176, 0.734, 0.6757], ["Hf", 0.8563, 0.5062, 0.7369], ["O", 0.762, 0.7252, 0.352], ["O", 0.0446, 0.4756, 0.7252], ["N", 0.6752, 0.9896, 0.9984], ["O", 0.9393, 0.9434, 0.5806], ["O", 0.2685, 0.7584, 0.8702], ["Zr", 0.9985, 0.2891, 0.9324], ["N", 0.7572, 0.3809, 0.6511], ["Zr", 0.2904, 0.9449, 0.8405], ["O", 0.0656, 0.9415, 0.2426], ["O", 0.5368, 0.7318, 0.4859], ["Zr", 0.0478, 0.1062, 0.6235], ["O", 0.9088, 0.1717, 0.5061], ["N", 0.832, 0.7422, 0.0909], ["O", 0.0854, 0.8827, 0.0166], ["N", 0.1365, 0.9654, 0.7344], ["O", 0.9245, 0.1347, 0.0221], ["Zr", 0.3532, 0.2205, 0.9085], ["O", 0.5418, 0.758, 0.9807], ["O", 0.823, 0.4585, 0.1586], ["N", 0.5486, 0.5466, 0.3295], ["O", 0.5864, 0.5063, 0.0953], ["Zr", 0.9786, 0.0753, 0.3472], ["O", 0.8228, 0.6525, 0.8601], ["O", 0.0256, 0.7474, 0.4128], ["N", 0.5867, 0.0421, 0.2313], ["Hf", 0.2221, 0.3871, 0.6873], ["N", 0.5792, 0.2474, 0.8805], ["N", 0.8495, 0.4086, 0.9126], ["Hf", 0.194, 0.0135, 0.1224], ["O", 0.7796, 0.4388, 0.4004], ["O", 0.4403, 0.044, 0.9334], ["Zr", 0.1919, 0.7201, 0.0717], ["N", 0.4308, 1.0, 0.7097], ["O", 0.5721, 0.4965, 0.8452], ["N", 0.3046, 0.5472, 0.7429], ["O", 0.3732, 0.302, 0.0695], ["N", 0.6131, 0.1771, 0.6301], ["N", 0.198, 0.0929, 0.9471], ["Zr", 0.2063, 0.3136, 0.395], ["N", 0.3787, 0.2733, 0.7147], ["O", 0.5995, 0.2701, 0.3744], ["O", 0.0433, 0.3801, 0.09], ["N", 0.0486, 0.6408, 0.1931], ["Zr", 0.7339, 0.8057, 0.9493], ["N", 0.0943, 0.2139, 0.2845], ["Zr", 0.2334, 0.4348, 0.0711], ["Zr", 0.6597, 0.4161, 0.2582], ["Zr", 0.9147, 0.7902, 0.252], ["N", 0.3423, 0.5849, 0.0382], ["Hf", 0.1055, 0.8437, 0.5409], ["Zr", 0.6611, 0.3848, 0.9763], ["N", 0.096, 0.5929, 0.9597], ["Zr", 0.5649, 0.3551, 0.7127], ["O", 0.5433, 0.8053, 0.2245], ["Zr", 0.4403, 0.6343, 0.8772], ["Hf", 0.8353, 0.8199, 0.6702], ["O", 0.2888, 0.6901, 0.2468], ["O", 0.0509, 0.4453, 0.391], ["Zr", 0.389, 0.6098, 0.572], ["N", 0.8196, 0.9649, 0.2782], ["O", 0.88, 0.8958, 0.838], ["O", 0.1289, 0.0183, 0.4709], ["O", 0.3137, 0.8761, 0.0709], ["O", 0.4578, 0.7248, 0.7092], ["O", 0.6352, 0.2656, 0.1329], ["Zr", 0.151, 0.6099, 0.3504], ["O", 0.2478, 0.7246, 0.5099], ["O", 0.3641, 0.2076, 0.4009], ["O", 0.9876, 0.1745, 0.7867], ["Zr", 0.4722, 0.6376, 0.1868], ["Zr", 0.4421, 0.1354, 0.5706], ["Hf", 0.6462, 0.8917, 0.3576], ["O", 0.5414, 0.4968, 0.5781], ["O", 0.8418, 0.2152, 0.2753], ["O", 0.1944, 0.3411, 0.8904], ["O", 0.7168, 0.8809, 0.534], ["Zr", 0.9167, 0.5798, 0.0366]]}, "run_times": ["r²SCAN and HSE06 on the channel's crystal in our DFT code (8 atoms): 44 s on 16 vCPUs (Intel Xeon).", "melt, quench and vibrations of the glass with PET-MAD, 6 runs (96 atoms): 1,234 to 2,062 s each on 4 vCPUs (AMD EPYC, Intel Xeon).", "r²SCAN relaxation of the glass in our DFT code, 6 runs (96 atoms): 210 to 703 s each on 16 vCPUs (AMD EPYC, Intel Xeon).", "levels of the glass in our DFT code, once with HSE06 and twice with dielectric-dependent PBE0, 6 runs (96 atoms): 245 to 537 s each on 16 vCPUs (AMD EPYC, Intel Xeon).", "melt and quench of the insulator on the channel with PET-MAD, 10 runs (228 atoms): 616 to 1,154 s each on 16 vCPUs (AMD EPYC, Intel Xeon).", "r²SCAN relaxation of the stack in our DFT code, 10 runs (228 atoms): 273 to 1,086 s each on 16 vCPUs (AMD EPYC, Intel Xeon)."]}